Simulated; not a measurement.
{"formula": "HfCoCuIn", "space_group": "F-43m", "property": "relaxed structure and formation energy", "method": {"name": "r²SCAN", "program": "dft", "known_error": "On magnetic metals in our tests, it missed measured formation enthalpies by 0.08 eV per atom and volumes by 2% on average. Its competing phases and elements may have used any of our builds. Put on one zero, their energies agreed within 0.13 meV per atom in nine of ten, but about one magnetic run in fifty ended in another state."}, "notes": ["A learned potential took the relaxation's first steps, and DFT finished it. No distortion of lower symmetry was looked for, except any that an order of spins or orbitals brings, so the crystal may be unstable against one.", "The values with spin–orbit coupling rest on a further run, with no atom moved and the spins started along c. All the others leave it out.", "The hull is built from a list of measured and predicted phases of these elements, in the same method. Most of those were relaxed by a learned potential and then loosely by DFT, which in a few left the potential's cell as it was.", "In our tests the cohesive energies of 22 transition metals missed by 0.4 eV per atom on average, and a compound carries its elements' errors in proportion.", "The states at the Fermi level are averaged over about 0.1 eV.", "Our list of phases has no other structure of this formula, so none was compared.", "r²SCAN puts the magnetic metals Cr, Fe and Co too low in energy beside many of their compounds, so one that has been made can seem unstable, most of all where that element is among its competing phases. In our tests, the formation energies of CoSb, Co₂P, Zr₂Co, HfCo₂, FeGe, FeSi and Cr₃Si lay about 0.1 to 0.2 eV per atom above measured ones, but those of Pt's alloys with Cr or Fe (CrPt₃, FePt, FePt₃ and Fe₃Pt) lay about as far below.", "r²SCAN can give a metal moments that are too large, or that the real one lacks, and can choose the wrong order."], "caution": "Some of these results are doubtful; see the notes after them.", "values": {"formation_energy_eV_per_atom": -0.22, "energy_above_hull_meV_per_atom": 39, "cohesive_energy_eV_per_atom": 4.57, "band_gap_eV": 0.0, "states_at_fermi_level_per_eV_per_atom": 0.32, "unenhanced_sommerfeld_coefficient_mJ_per_K2_per_mol_of_atoms": 0.75, "density_g_per_cm3": 10.95, "volume_Å3_per_atom": 15.76, "magnetic_order": "antiferromagnetic", "kind_of_order_is_decided_in_this_method": true, "net_moment_μB_per_formula_unit": 0.0, "formation_energy_with_spin_orbit_eV_per_atom": -0.221, "band_gap_with_spin_orbit_eV": 0.0, "states_at_fermi_level_with_spin_orbit_per_eV_per_atom": 0.32, "dimensions_of_bonding": 3, "is_polar": false, "nearest_neighbours_Å": {"Co–In": 2.74, "Hf–Co": 2.74, "Hf–Cu": 2.74}, "neighbours": {"Hf": "4 Co at 2.74 Å, 4 Cu at 2.74 Å and 6 In at 3.16 Å", "Co": "4 In at 2.74 Å, 4 Hf at 2.74 Å and 6 Cu at 3.16 Å", "Cu": "4 Hf at 2.74 Å, 4 In at 2.74 Å and 6 Co at 3.16 Å", "In": "4 Co at 2.74 Å, 4 Cu at 2.74 Å and 6 Hf at 3.16 Å"}, "lowest_mixture_of_other_formulas": [{"formula": "Hf4Co2In5", "space_group": "P2/m", "share_of_atoms": 0.344, "formation_energy_eV_per_atom": -0.341, "structure_is_by_analogy": true}, {"formula": "Hf2Co3Cu4", "space_group": "Fmmm", "share_of_atoms": 0.281, "formation_energy_eV_per_atom": -0.229, "structure_is_by_analogy": true}, {"formula": "Co2HfIn", "space_group": "Fm-3m", "share_of_atoms": 0.188, "formation_energy_eV_per_atom": -0.302, "structure_is_from": "the Materials Project"}, {"formula": "HfCu8In3", "space_group": "R3m", "share_of_atoms": 0.188, "formation_energy_eV_per_atom": -0.11, "structure_is_from": "Alexandria"}], "energy_above_that_mixture_meV_per_atom": 39}, "structure": {"cell": {"a": 6.318}, "sites": [["Hf", "4a", 0, 0, 0], ["Co", "4c", 0.25, 0.25, 0.25], ["Cu", "4d", 0.75, 0.75, 0.75], ["In", "4b", 0.5, 0.5, 0.5]], "relaxed_in": "r²SCAN", "before_relaxation": {"source": "a calculated one from the Open Quantum Materials Database", "space_group": "F-43m", "cell": {"a": 6.297}, "sites": [["Hf", "4a", 0, 0, 0], ["Co", "4c", 0.25, 0.25, 0.25], ["Cu", "4d", 0.75, 0.75, 0.75], ["In", "4b", 0.5, 0.5, 0.5]]}}, "notes_on_the_results": {"notes": ["The formation energy is relative to hcp Hf, ferromagnetic fcc Co (lower in r²SCAN than its usual form), fcc Cu and tetragonal In.", "In its magnetic order, a distortion strains the crystal by up to 0.3% and shifts atoms by up to 0.01 Å, which is averaged out in the structure that is given."]}, "run_times": {"relaxation_and_ground_state": ["The learned potential PET-OMat, first guess at the structure, which DFT may not use (4 atoms): 12 s on 4 vCPUs (AMD EPYC).", "r²SCAN single point, 7 runs: from 7 s (4 atoms, 5×5×5 k-mesh, spin-polarised) to 43 s (8 atoms, 512 k-points, spin-polarised, light settings) on 4 vCPUs (AMD EPYC), summing to 2.1 min.", "r²SCAN single point, 2 runs (spin-polarised): 16 s (8 atoms, 864 k-points) and 20 s (16 atoms, 256 k-points, light settings) on 16 vCPUs (AMD EPYC).", "r²SCAN relaxation (4 atoms, 9×9×9 k-mesh, spin-polarised, 5 steps): 18 s on 4 vCPUs (AMD EPYC).", "r²SCAN relaxation, 2 runs (spin-polarised): 12 s (4 atoms, 15×15×15 k-mesh, 4 steps) and 15 s (8 atoms, 338 k-points, 5 steps) on 16 vCPUs (AMD EPYC).", "r²SCAN single point with band energies (8 atoms, 864 k-points, bands at 180 k-points, spin-polarised): 32 s on 16 vCPUs (AMD EPYC).", "r²SCAN single point with density of states (8 atoms, 196 k-points, 1,568-point k-mesh for the density of states, spin-polarised): 21 s on 16 vCPUs (AMD EPYC).", "r²SCAN+SOC single point with density of states (8 atoms, 196 k-points, 1,568-point k-mesh for the density of states): 72 s on 16 vCPUs (AMD EPYC).", "Together these used 61 vCPU-minutes."]}}